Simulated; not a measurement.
{"material": "amorphous SiO₂/largely crystalline HfO₂ with an oxide layer of 75% Y and 25% Ga", "family": "dipole layers between amorphous silica and largely crystalline hafnia", "design": {"dopant": "Ga", "codopant": "Y", "share": 75}, "added_cations_1e14_per_cm2": {"Ga": 1.81, "Y": 5.44}, "method": "Learned potentials made this structure. NEP89 quenched the two films, and PET-MAD relaxed them, and then, with every mass set to 25 u, melted the middle of the stack at 5000 K, held it at 3200 K for 4.5 ps, cooled it to 1400 K in 9 ps and then to 100 K, and relaxed it. r²SCAN at 500 eV (PAW, Γ point, dipole correction) then relaxed it for up to 12 steps, towards 0.12 eV/Å. Atoms tagged 0 stayed where the potentials put them, and those tagged 2 moved as one body. The undoped stacks' and crystalline oxides' values were calculated beforehand in the DFT code, with the same PAW files. A threshold shift is the vacuum step of a blank, which is the same stack with a layer of HfO₂, less this stack's.", "check_against_measurements": "This method missed its check: for six elements, differences between mean shifts were 0.32 V off, where 0.25 was allowed and predicting no change gives 0.44. That supports a large change's direction, and not its size. The other quantities are unchecked. No measured shift was compared for Ga. Measured with Y alone, in other stacks: −0.14 V for 0.1 nm of its oxide, and −0.22 V for 0.7 nm (Zheng et al., IEEE Transactions on Electron Devices, 2022).", "limits": "There is no silicon channel, gate metal or fixed charge, and the layer was put at the interface by hand. The potentials have no explicit long-range electrostatics. PET-MAD's energies favour large dipoles more than r²SCAN's do, so it probably exaggerates differences between layers. The slab's free faces can set its gap. The melt's height is fixed by an assumed volume for each oxide, which the added thickness mostly repeats.", "note": "This is one small glass. Its step scatters from glass to glass by 0.6 to 1.2 V, depending on the layer, so only the mean of many is a prediction. A state's shares are as the DFT code divides it among the atoms, and another division would give other shares.", "zero_of_the_shifts": "The blank only adds HfO₂ to HfO₂, which should shift nothing, yet its vacuum step lies 0.26 ± 0.05 V from that of the stack with no layer, for an unknown cause. So the zero of these shifts is unsure by about that much, and those from the blank were mostly more negative than the measured ones. This layer's mean shift is negative from the blank and positive from the stack with no layer, so the calculation doesn't show which way it moves a threshold.", "threshold_shift_of_all_cells_V": {"mean": -0.229, "standard_error": 0.067, "cells": 128, "mean_from_the_stack_with_no_layer": 0.036}, "r2SCAN": {"vacuum_step_hafnia_less_silica_eV": -1.192, "slab_gap_eV": 4.086, "highest_filled_state_shares": {"Si": 0.0, "O": 0.96, "Hf": 0.04, "Y": 0.0, "Ga": 0.0}, "lowest_empty_state_shares": {"Si": 0.04, "O": 0.51, "Hf": 0.28, "Y": 0.06, "Ga": 0.12}, "threshold_shift_V": -0.95, "largest_force_left_eV_per_angstrom": 0.102, "dopants": {"Ga": {"effective_coordination_number": 3.46, "oxygen_bond_angstrom": 1.825, "share_of_its_oxygens_on_Si": 0.71, "share_of_its_oxygens_on_Hf": 0.14}, "Y": {"effective_coordination_number": 5.14, "oxygen_bond_angstrom": 2.282, "share_of_its_oxygens_on_Si": 0.41, "share_of_its_oxygens_on_Hf": 0.7}}, "Si_O_Si_bridges": 41, "oxygens_on_one_Si": 14, "O_O_bonds": 0}, "structure_from_the_learned_potentials": {"cell_angstrom": [10.5, 10.5, 29.0], "elements": "Si Si O O O Si O Si Si O O Si O O Si O O O O O O Si O O Si Si Si Si O O O Si O O O O Si O Si O O O O O Si O O O Si O O Si O Si O O Si O O O Si O Si O O O O O Si O Si O Hf O Hf O O O O O O O O O Hf Hf Hf Hf O O O O O O O Hf Hf Hf O O O O O Hf Hf O O O O Hf O Hf O O O Hf O Hf Hf O Hf O O Hf O O O O Hf Hf Hf O Hf O O O O O Hf O Hf O O O O Y O O O O O Y O Y Y O Ga O O Ga O Y Y O", "tags": "11010011101110000100101101000010011000100000001101111100010111110011101111111111112121212122211211222122222122221212212212121221212111212111122211111111111111111111", "positions_angstrom": [[8.417, 4.453, 10.523], [5.738, 7.539, 9.54], [6.332, 1.3, 5.216], [7.17, 3.374, 14.517], [5.314, 8.679, 8.423], [4.929, 1.329, 6.07], [4.765, 2.119, 14.379], [0.468, 2.522, 13.407], [4.019, 1.511, 10.623], [9.841, 3.925, 6.943], [7.267, 0.586, 10.317], [5.615, 3.498, 14.78], [0.67, 0.404, 10.266], [1.359, 10.039, 5.463], [8.41, 9.022, 7.41], [3.289, 8.158, 5.643], [5.456, 6.79, 6.439], [9.693, 1.625, 13.948], [3.045, 9.826, 7.656], [9.927, 9.384, 6.981], [4.493, 6.606, 10.04], [8.284, 3.799, 7.405], [0.654, 2.554, 11.776], [9.944, 5.066, 10.579], [10.483, 0.13, 6.108], [0.293, 5.658, 13.757], [7.74, 1.018, 5.99], [6.879, 6.454, 7.134], [4.402, 2.863, 6.15], [0.426, 1.409, 6.978], [2.694, 2.209, 10.075], [3.821, 6.833, 6.422], [3.861, 0.31, 5.379], [1.758, 2.216, 14.307], [3.578, 5.583, 16.057], [8.003, 7.577, 6.805], [0.567, 2.962, 7.369], [3.082, 6.84, 7.9], [1.072, 1.983, 10.265], [7.867, 2.301, 6.977], [8.279, 9.181, 9.002], [9.19, 0.723, 5.237], [6.716, 6.516, 8.753], [3.444, 5.372, 5.796], [4.472, 10.071, 8.429], [1.948, 3.514, 6.795], [1.908, 5.548, 19.048], [4.245, 0.055, 9.939], [2.856, 9.693, 6.025], [10.446, 4.048, 13.971], [7.96, 3.041, 11.293], [3.388, 5.808, 9.1], [6.513, 8.406, 10.709], [4.467, 6.109, 14.825], [8.104, 3.951, 8.996], [0.556, 2.949, 8.987], [3.469, 4.04, 6.745], [3.794, 1.187, 12.185], [7.447, 10.14, 6.772], [4.691, 1.038, 17.447], [4.962, 0.945, 13.259], [5.399, 2.4, 10.531], [0.748, 6.065, 10.814], [1.149, 5.862, 12.396], [3.98, 4.497, 8.25], [5.157, 0.792, 7.603], [2.042, 5.528, 9.955], [8.862, 9.406, 11.569], [6.822, 1.89, 11.166], [7.414, 4.981, 6.709], [7.702, 9.534, 10.437], [9.372, 6.424, 13.685], [5.802, 8.634, 14.813], [7.266, 8.145, 13.497], [7.902, 1.589, 19.656], [9.936, 5.342, 19.475], [0.024, 4.338, 17.05], [7.891, 4.475, 17.038], [5.679, 7.929, 20.044], [6.451, 1.206, 12.625], [4.668, 4.981, 19.077], [9.361, 7.966, 20.112], [2.393, 9.559, 23.775], [6.147, 2.618, 20.013], [2.39, 2.875, 22.25], [9.106, 5.838, 17.808], [5.89, 8.124, 22.256], [7.553, 8.529, 19.394], [4.141, 6.72, 21.77], [2.391, 3.509, 17.489], [9.392, 9.555, 23.78], [7.64, 9.242, 21.963], [2.39, 1.499, 23.722], [7.422, 6.801, 18.31], [7.153, 10.226, 15.204], [4.143, 0.209, 23.347], [0.65, 3.648, 19.006], [6.579, 0.186, 17.105], [2.391, 6.749, 23.725], [0.641, 9.242, 21.96], [0.644, 6.721, 21.769], [6.685, 10.455, 19.17], [0.641, 3.992, 21.957], [5.891, 2.876, 22.25], [7.642, 0.208, 23.348], [2.388, 4.307, 23.776], [7.639, 6.722, 21.769], [2.078, 2.686, 20.112], [4.14, 1.471, 21.766], [7.641, 5.459, 23.349], [0.643, 1.47, 21.764], [9.391, 2.874, 22.25], [0.298, 6.965, 17.502], [5.892, 4.303, 23.779], [5.339, 9.1, 16.788], [4.14, 5.459, 23.351], [7.642, 1.47, 21.765], [3.525, 9.623, 17.764], [0.642, 5.458, 23.348], [9.391, 6.746, 23.723], [0.683, 7.251, 19.534], [4.141, 3.993, 21.962], [4.689, 10.031, 13.923], [9.391, 8.124, 22.254], [0.524, 1.548, 18.124], [4.144, 9.245, 21.958], [9.391, 1.494, 23.718], [5.197, 3.508, 16.341], [2.392, 8.125, 22.253], [9.89, 10.263, 17.503], [0.642, 0.209, 23.346], [0.45, 7.624, 10.52], [4.018, 6.741, 19.657], [2.962, 0.315, 19.307], [5.89, 9.553, 23.784], [8.27, 1.458, 17.385], [9.392, 4.305, 23.777], [2.415, 7.947, 20.238], [1.825, 5.501, 16.955], [9.37, 0.134, 19.665], [1.019, 0.614, 19.825], [5.892, 1.493, 23.717], [7.642, 3.993, 21.96], [5.888, 6.744, 23.725], [5.889, 6.622, 15.501], [8.995, 9.99, 13.86], [1.144, 6.31, 14.998], [0.624, 9.34, 13.0], [10.296, 9.632, 15.642], [8.182, 9.212, 17.567], [4.899, 4.771, 13.971], [4.141, 2.45, 19.235], [3.923, 7.518, 14.235], [5.905, 5.335, 17.358], [8.895, 3.075, 15.707], [7.541, 5.614, 11.301], [0.271, 9.339, 11.173], [3.435, 7.606, 17.914], [2.572, 10.178, 16.16], [7.936, 6.72, 12.639], [9.516, 2.8, 20.048], [3.056, 2.012, 15.981], [1.687, 8.687, 14.707], [0.837, 9.349, 18.619]]}, "structure_after_r2SCAN": {"cell_angstrom": [10.5, 10.5, 29.0], "elements": "Si Si O O O Si O Si Si O O Si O O Si O O O O O O Si O O Si Si Si Si O O O Si O O O O Si O Si O O O O O Si O O O Si O O Si O Si O O Si O O O Si O Si O O O O O Si O Si O Hf O Hf O O O O O O O O O Hf Hf Hf Hf O O O O O O O Hf Hf Hf O O O O O Hf Hf O O O O Hf O Hf O O O Hf O Hf Hf O Hf O O Hf O O O O Hf Hf Hf O Hf O O O O O Hf O Hf O O O O Y O O O O O Y O Y Y O Ga O O Ga O Y Y O", "tags": "11010011101110000100101101000010011000100000001101111100010111110011101111111111112121212122211211222122222122221212212212121221212111212111122211111111111111111111", "positions_angstrom": [[8.43, 4.429, 10.517], [5.74, 7.544, 9.541], [6.332, 1.3, 5.216], [7.19, 3.306, 14.378], [5.314, 8.679, 8.423], [4.929, 1.329, 6.07], [4.796, 2.021, 14.372], [0.51, 2.444, 13.322], [4.042, 1.538, 10.568], [9.841, 3.925, 6.943], [7.275, 0.591, 10.257], [5.644, 3.423, 14.706], [0.71, 0.373, 10.177], [1.359, 10.039, 5.463], [8.41, 9.022, 7.41], [3.289, 8.158, 5.643], [5.456, 6.79, 6.439], [9.725, 1.567, 13.845], [3.045, 9.826, 7.656], [9.927, 9.384, 6.981], [4.495, 6.607, 10.038], [8.284, 3.799, 7.405], [0.701, 2.51, 11.705], [9.95, 5.042, 10.553], [10.483, 0.13, 6.108], [0.354, 5.579, 13.688], [7.74, 1.018, 5.99], [6.879, 6.454, 7.134], [4.402, 2.863, 6.15], [0.426, 1.409, 6.978], [2.719, 2.196, 9.975], [3.821, 6.833, 6.422], [3.861, 0.31, 5.379], [1.79, 2.1, 14.215], [3.716, 5.586, 15.959], [8.003, 7.577, 6.805], [0.567, 2.962, 7.369], [3.082, 6.84, 7.9], [1.106, 1.95, 10.202], [7.867, 2.301, 6.977], [8.279, 9.181, 9.002], [9.19, 0.723, 5.237], [6.716, 6.516, 8.753], [3.444, 5.372, 5.796], [4.472, 10.071, 8.429], [1.948, 3.514, 6.795], [1.991, 5.5, 18.898], [4.264, 0.053, 9.94], [2.856, 9.693, 6.025], [10.522, 3.973, 13.876], [7.984, 3.015, 11.273], [3.398, 5.806, 9.095], [6.512, 8.416, 10.706], [4.532, 6.044, 14.648], [8.104, 3.951, 8.996], [0.556, 2.949, 8.987], [3.469, 4.04, 6.745], [3.797, 1.269, 12.135], [7.447, 10.14, 6.772], [4.77, 0.97, 17.307], [4.964, 0.915, 13.18], [5.421, 2.42, 10.451], [0.746, 6.048, 10.751], [1.166, 5.856, 12.322], [3.98, 4.497, 8.25], [5.157, 0.792, 7.603], [2.043, 5.505, 9.914], [8.9, 9.439, 11.513], [6.828, 1.891, 11.107], [7.414, 4.981, 6.709], [7.701, 9.542, 10.427], [9.411, 6.312, 13.7], [5.849, 8.601, 14.656], [7.388, 8.139, 13.415], [7.976, 1.537, 19.498], [9.999, 5.305, 19.293], [0.103, 4.278, 16.906], [7.958, 4.476, 16.846], [5.782, 7.866, 19.876], [6.438, 1.192, 12.545], [4.755, 4.923, 18.911], [9.456, 7.925, 19.947], [2.494, 9.493, 23.609], [6.24, 2.572, 19.853], [2.492, 2.808, 22.083], [9.213, 5.803, 17.608], [5.992, 8.057, 22.089], [7.65, 8.482, 19.23], [4.242, 6.654, 21.603], [2.485, 3.456, 17.333], [9.494, 9.489, 23.613], [7.742, 9.176, 21.796], [2.492, 1.432, 23.556], [7.54, 6.79, 18.109], [7.187, 10.209, 15.039], [4.244, 0.143, 23.18], [0.724, 3.615, 18.855], [6.661, 0.142, 16.947], [2.493, 6.683, 23.558], [0.743, 9.176, 21.793], [0.746, 6.655, 21.602], [6.779, 10.401, 19.019], [0.742, 3.926, 21.79], [5.993, 2.809, 22.083], [7.744, 0.142, 23.182], [2.49, 4.241, 23.61], [7.741, 6.656, 21.602], [2.168, 2.646, 19.942], [4.242, 1.405, 21.599], [7.743, 5.392, 23.182], [0.745, 1.404, 21.597], [9.493, 2.808, 22.083], [0.42, 6.92, 17.333], [5.994, 4.237, 23.612], [5.441, 9.038, 16.625], [4.242, 5.392, 23.184], [7.744, 1.404, 21.598], [3.635, 9.562, 17.649], [0.744, 5.392, 23.181], [9.493, 6.679, 23.556], [0.771, 7.22, 19.362], [4.243, 3.927, 21.795], [4.695, 9.956, 13.747], [9.493, 8.058, 22.087], [0.629, 1.488, 17.924], [4.246, 9.179, 21.792], [9.493, 1.428, 23.552], [5.305, 3.488, 16.279], [2.494, 8.059, 22.086], [9.985, 10.219, 17.358], [0.744, 0.143, 23.179], [0.428, 7.595, 10.435], [4.115, 6.676, 19.518], [3.036, 0.284, 19.143], [5.992, 9.486, 23.617], [8.33, 1.43, 17.233], [9.494, 4.239, 23.61], [2.515, 7.892, 20.07], [1.948, 5.424, 16.818], [9.464, 0.089, 19.488], [1.107, 0.58, 19.66], [5.994, 1.427, 23.55], [7.744, 3.927, 21.793], [5.99, 6.678, 23.558], [5.992, 6.561, 15.236], [9.07, 9.924, 13.772], [1.254, 6.21, 14.89], [0.683, 9.278, 12.888], [10.388, 9.558, 15.511], [8.261, 9.189, 17.394], [4.884, 4.648, 13.856], [4.244, 2.491, 19.031], [3.967, 7.446, 14.066], [5.983, 5.374, 17.19], [8.921, 3.019, 15.574], [7.559, 5.586, 11.298], [0.295, 9.315, 11.077], [3.609, 7.546, 17.778], [2.663, 10.067, 16.046], [7.976, 6.634, 12.665], [9.624, 2.727, 19.88], [3.042, 1.871, 15.896], [1.762, 8.606, 14.573], [0.93, 9.298, 18.468]]}, "run_times": ["melt and quench of 2 cells with the learned potential PET-MAD, 64 runs (164 atoms): 2,831 to 5,038 s each on 4 vCPUs (AMD EPYC, Intel Xeon).", "r²SCAN relaxation, 128 runs (164 atoms): 103 to 878 s each on 16 vCPUs (AMD EPYC, Intel Xeon).", "HSE06 single point, 4 runs (164 atoms): 434 to 702 s each on 16 vCPUs (AMD EPYC, Intel Xeon)."]}